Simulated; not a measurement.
{"what": "The passage of one Ta atom through monolayer h-BN with a single B vacancy, at 2% biaxial tension.", "series": ["Metals through monolayer h-BN with a single B vacancy, at 2% biaxial tension (the metal changes)", "Ta through monolayer h-BN with a single B vacancy, under biaxial tension (the strain changes)"], "method": "Plane-wave PAW DFT in our DFT code, with a smooth cutoff about 510 eV, Gaussian smearing of 0.01 eV, a dipole correction and a search for lower electronic states at each minimum and top. Structures, and every value that names no other method, are from r²SCAN+rVV10 on Γ alone, at its own lattice constant. The values of HSE06+rVV10, rev-vdW-DF2, RPBE are single points at those structures, and not their own minima or saddles. HSE06's rVV10 has our DFT code's own fitted damping. RPBE has no dispersion. The periodic cell is neutral, with one guest, and the sheet free-standing, with no substrate, metal film or field. Energies are static, with no zero-point or thermal terms, and with collinear spin and no spin–orbit coupling.", "search": "The learned potential PET-MAD-S 1.6 proposed the structures: it dropped the atom on up to ten spots of each face (or of one, where they're alike) and put it at 16 random places in the sheet, all within 2.3 Å of the defect's middle, and relaxed 9 ways through, of which 1 had its minima relaxed in DFT. The minima and tops given here were then relaxed in r²SCAN+rVV10, with every atom free and the cell fixed, the tops by a climbing elastic band. The atom was also dropped into the widest channel in r²SCAN+rVV10 itself. The path is the lowest over all those hops, which may be joined through copies by symmetry. Hops that looked far lower than the highest weren't climbed. No path was tried on which the atom stays behind in place of one of the sheet's, so a lower route may exist.", "lab_check": "The barriers are unchecked, as we found no measured one for a metal's passage through a known opening. Against related measurements, mostly on supported sheets or bulk crystals, r²SCAN+rVV10 missed two of our marks. Taking a top under the free atom's energy plus 0.3 eV as passable, it gave 4 of 5 reported outcomes (3 of them inferred with DFT's help), but not the only one that was blocked, Au at bilayer silica. For K on graphene it gave a binding 46% (0.46 eV) stronger, and a height just over 7% lower, than those on graphite, against marks of 25% and 7%. It met our marks on 6 bond lengths in graphene's holes (1.2% off on average; 4 are EXAFS fits of N-doped carbon powders) and on adatoms' sites and magnetism (5 of 6 right, but not Co's site).", "known_errors": "The search can miss a lower path or minimum. A second one, with other random starts and twice the effort, moved 5 of 58 random cases' barriers by over 0.1 eV: one down by 0.4 eV (53%), and four up by 8 to 14%. Another learned potential led DFT to a barrier over 0.1 eV lower in 2 of 27 (by 4 to 5%), and to such a deeper minimum in 1 of 28 (by 7% of its binding). Cells about twice as large moved 10 barriers by 0.05 eV on average (1.5% of their mean, but 45% of the smallest), and their binding energies by up to 7%, though the cases that depend most on the k-mesh weren't among them. In 4 cases VASP, on the same structures, differed by up to 0.02 eV in the barrier (at most 8%) and up to 0.13 eV in the binding energy (29% of that one).", "definitions": "A minimum counts if the guest has pulled none of the sheet's atoms from its place and lies within 3.1 Å of the defect's axis, or else only where no other was found. A landing is the lowest such one that an atom dropped from that side relaxed into, which can lie within the sheet, or at which the proposed paths stopped at over 0.5 Å from the middle on that side, if the way from there has the same top. A barrier is the path's top over that landing, so it leaves out the energy to get away again afterwards. The binding energy is the free atom's and the empty sheet's, less that of the deepest minimum that counts, which needn't lie on the path. A height is over the sheet's middle plane, as that lies about the atom. The solid metal is bcc Ta.", "empty_sheet": {"cell": "N36B35", "unstrained_lattice_constant_A": 2.499, "faces_are_alike": true, "widest_straight_channel_radius_to_the_nuclei_A": 1.67, "buckling_A": 0.0, "cell_moment_muB": {"r²SCAN+rVV10": 1.0, "HSE06+rVV10": 1.0, "rev-vdW-DF2": 1.0, "RPBE": 1.0}, "highest_filled_and_lowest_empty_level_from_the_upper_vacuum_eV": {"r²SCAN+rVV10": [-6.12, -4.8], "HSE06+rVV10": [-6.67, -4.45]}, "about": "This is the lowest form that was found from starts near the plain cut. One whose atoms have hopped to other sites could be lower.", "largest_move_as_the_opening_relaxed_A": 0.23}, "free_atom_moment_muB": {"r²SCAN+rVV10": 3.0, "HSE06+rVV10": 3.0, "rev-vdW-DF2": 3.0, "RPBE": 3.0}, "outcome": "In r²SCAN+rVV10 the cell's moment is 2 μB at the upper landing and 0 at the top, so the barrier assumes that the spin changes freely on the way. In r²SCAN+rVV10 the opening holds the atom 11.0 eV more tightly than the perfect sheet does, so getting away costs more than passing.", "energies": {"barrier_from_above_eV": {"r²SCAN+rVV10": 0.68, "HSE06+rVV10": 0.64, "rev-vdW-DF2": 0.56, "RPBE": 0.81}, "binding_energy_eV": {"r²SCAN+rVV10": 11.91, "HSE06+rVV10": 12.12, "rev-vdW-DF2": 11.83, "RPBE": 10.87}, "top_over_the_free_atom_eV": {"r²SCAN+rVV10": -11.23, "HSE06+rVV10": -11.48, "rev-vdW-DF2": -11.28, "RPBE": -10.06}, "deepest_minimum_over_the_solid_metal_eV": {"r²SCAN+rVV10": -3.61}, "top_over_the_solid_metal_eV": {"r²SCAN+rVV10": -2.93}, "deepest_minimum_over_an_adatom_on_the_perfect_sheet_eV": {"r²SCAN+rVV10": -11.0, "HSE06+rVV10": -11.31, "rev-vdW-DF2": -11.03, "RPBE": -10.72}, "top_over_an_adatom_on_the_perfect_sheet_eV": {"r²SCAN+rVV10": -10.32, "HSE06+rVV10": -10.66, "rev-vdW-DF2": -10.48, "RPBE": -9.91}}, "agreement": {"barrier_from_above": "The 4 functionals span 0.25 eV (37% of r²SCAN+rVV10's value), and agree on the sign.", "binding_energy": "The 4 functionals span 1.25 eV (10% of r²SCAN+rVV10's value), and agree on the sign.", "top_over_the_free_atom": "The 4 functionals span 1.42 eV (13% of r²SCAN+rVV10's value), and agree on the sign."}, "rates": {"about": "log₁₀ of the passages a second of an atom at the upper landing, by Arrhenius's law with an assumed, and not calculated, attempt frequency of 10¹³ per second. It leaves out getting away on the far side, and the atom's leaving by easier ways.", "at_100_C": {"r²SCAN+rVV10": 3.8, "HSE06+rVV10": 4.4, "rev-vdW-DF2": 5.4, "RPBE": 2.1, "spread_in_decades": 3.4}, "at_400_C": {"r²SCAN+rVV10": 7.9, "HSE06+rVV10": 8.2, "rev-vdW-DF2": 8.8, "RPBE": 6.9, "spread_in_decades": 1.9}}, "landing_from_above": {"height_A": 1.17, "nearest_neighbours_A": {"N": [1.93, 1.95, 1.96]}, "guest_hirshfeld_moment_muB": 1.7, "guest_bader_charge_e": 1.59, "largest_move_of_a_sheet_atom_A": 0.45, "cell_moment_muB": {"r²SCAN+rVV10": 2.0, "HSE06+rVV10": 2.0, "rev-vdW-DF2": 2.0, "RPBE": 2.0}, "highest_filled_and_lowest_empty_level_from_the_upper_vacuum_eV": {"r²SCAN+rVV10": [-3.21, -2.54], "HSE06+rVV10": [-3.76, -2.11]}}, "top_of_the_path": {"height_A": 0.06, "nearest_neighbours_A": {"N": [1.88, 1.88, 1.89], "B": [2.66, 2.66, 2.68, 2.69, 2.69, 2.69]}, "guest_hirshfeld_moment_muB": 0.0, "guest_bader_charge_e": 1.64, "largest_move_of_a_sheet_atom_A": 0.61, "cell_moment_muB": {"r²SCAN+rVV10": 0.0, "HSE06+rVV10": 0.0, "rev-vdW-DF2": 0.0, "RPBE": 0.0}, "highest_filled_and_lowest_empty_level_from_the_upper_vacuum_eV": {"r²SCAN+rVV10": [-3.69, -1.93], "HSE06+rVV10": [-4.05, -1.66]}, "energy_of_bending_the_sheet_alone_eV": 1.13}, "path": {"about": "From above to below, in r²SCAN+rVV10. Energies count from the landing from above, and the images' include the smearing's entropy.", "steps": [{"minimum_eV": 0.0, "height_A": 1.17, "nearest_neighbours_A": {"N": [1.93, 1.95, 1.96]}}, {"hop": "climbed", "top_eV": 0.68, "images_height_A": [1.17, 1.01, 0.06, -0.95, -1.17], "images_eV": [0.0, 0.17, 0.68, 0.2, 0.0], "images_cell_moment_muB": [2.0, 2.0, 0.0, 2.0, 2.0]}, {"minimum_eV": 0.0, "height_A": -1.17, "nearest_neighbours_A": {"N": [1.93, 1.95, 1.96]}}], "crosses_this_far_from_the_axis_A": 0.0}, "structures": {"about": "Cartesian positions in Å, from r²SCAN+rVV10, of the guest and of 24 of the sheet's atoms about its way.", "cell": [[15.296, 0.0, 0.0], [-7.648, 13.247, 0.0], [0.0, 0.0, 14.0]], "empty": ["N 1.46 -0.86 0.00", "B -1.32 2.24 0.00", "N -0.01 1.70 0.00", "N -1.29 3.72 0.00", "B 1.28 -2.26 0.00", "N 2.58 -2.98 0.00", "B 2.58 0.01 0.00", "N 3.86 -0.75 0.00", "B 1.30 2.23 0.00", "N 2.56 1.48 0.00", "B 0.00 4.44 0.00", "N 1.28 3.71 0.00", "B 3.84 -2.22 0.00", "B 3.83 2.21 0.00", "N -3.85 -0.74 0.00", "B -3.83 -2.21 0.00", "N -2.57 -2.96 0.00", "B -2.58 0.03 0.00", "N -1.45 -0.84 0.00", "B -3.84 2.22 0.00", "N -2.57 1.49 0.00", "B 0.00 -4.44 0.00", "B -1.27 -2.25 0.00", "N 0.00 -2.97 0.00"], "landing_from_above": ["Ta -0.01 0.00 1.37", "N 1.45 -0.81 0.35", "B -1.28 2.26 0.14", "N 0.02 1.66 0.35", "N -1.29 3.72 0.00", "B 1.32 -2.24 0.14", "N 2.58 -2.97 -0.01", "B 2.63 -0.01 0.14", "N 3.88 -0.74 -0.02", "B 1.31 2.29 0.14", "N 2.57 1.48 0.12", "B 0.00 4.44 -0.03", "N 1.30 3.73 -0.02", "B 3.85 -2.22 -0.03", "B 3.84 2.22 0.02", "N -3.88 -0.75 -0.01", "B -3.86 -2.23 -0.03", "N -2.59 -2.99 -0.01", "B -2.64 -0.03 0.18", "N -1.48 -0.86 0.45", "B -3.83 2.21 0.03", "N -2.55 1.47 0.14", "B 0.00 -4.42 0.03", "B -1.34 -2.27 0.18", "N -0.01 -2.95 0.14"], "top_of_the_path": ["Ta 0.02 -0.01 0.17", "N 1.53 -0.88 -0.58", "B -1.30 2.33 0.34", "N 0.04 1.81 0.59", "N -1.30 3.75 0.09", "B 1.35 -2.28 -0.21", "N 2.60 -3.00 -0.07", "B 2.65 -0.03 -0.21", "N 3.90 -0.75 -0.07", "B 1.32 2.34 0.15", "N 2.54 1.47 -0.06", "B 0.00 4.46 0.02", "N 1.30 3.77 -0.02", "B 3.86 -2.23 -0.07", "B 3.83 2.21 -0.06", "N -3.90 -0.75 0.09", "B -3.87 -2.23 0.02", "N -2.61 -3.01 -0.02", "B -2.66 -0.04 0.34", "N -1.55 -0.94 0.59", "B -3.83 2.21 0.16", "N -2.55 1.47 0.35", "B 0.00 -4.42 -0.06", "B -1.37 -2.31 0.15", "N 0.00 -2.94 -0.05"]}, "run_times": ["relaxation with r²SCAN+rVV10 in our DFT code (2 atoms): 4 s on 8 vCPUs (AMD EPYC).", "starting structures, relaxed by the learned potential PET-MAD-S 1.6 (71 atoms): 70 s on 4 vCPUs (AMD EPYC).", "r²SCAN+rVV10 relaxations in our DFT code, with searches for lower electronic states, 17 runs (71 to 72 atoms): 91 to 482 s each on 16 vCPUs (AMD EPYC, Intel Xeon).", "a search for resting places and paths, by the learned potential PET-MAD-S 1.6 (72 atoms): 360 s on 8 vCPUs (AMD EPYC).", "r²SCAN+rVV10 climbing elastic band in our DFT code, with a search for lower electronic states at its top, 2 runs (72 atoms): 941 to 1,540 s each on 16 vCPUs (Intel Xeon).", "single points in our DFT code, with searches for lower electronic states, by r²SCAN+rVV10, rev-vdW-DF2, RPBE, 4 runs (1 to 72 atoms): 75 to 507 s each on 16 vCPUs (AMD EPYC, Intel Xeon).", "HSE06+rVV10 single point in our DFT code, started from r²SCAN+rVV10's, with searches for lower electronic states, 2 runs (72 atoms): 36 to 41 s each on one H100.", "single points in our DFT code, with searches for lower electronic states, by r²SCAN+rVV10 (71 atoms): 223 s on 16 vCPUs (Intel Xeon).", "HSE06+rVV10 single point in our DFT code, started from r²SCAN+rVV10's, with searches for lower electronic states, 2 runs (1 to 71 atoms): 20 to 21 s each on one H200.", "r²SCAN+rVV10 relaxation of the solid metal in our DFT code (1 atoms): 22 s on 8 vCPUs (AMD EPYC)."]}